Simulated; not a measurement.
{"formula": "Na2MoO4", "space_group": "Fd-3m", "property": "relaxed structure and ground state", "method": {"name": "vdW-DF2", "program": "VASP 6.6.1", "in_general": "The crystal is relaxed with density functional theory in VASP, a plane-wave PAW code, using vdW-DF2, a nonlocal van der Waals functional, with spin. DFT starts from a learned potential's guess (PET-MAD or PET-OMat) where that lies near the starting structure, and from the starting structure too where the guess goes far. A few collinear magnetic orders are tried wherever a moment survives, and the relaxation keeps the starting symmetry unless such an order lowers it. All this is at 0 K, for perfectly ordered crystals, without zero-point energy, spin–orbit coupling or a Hubbard U. VASP gives the energies, forces and stresses, and our own optimiser moves the atoms and the cell, with the stress corrected for the finite cutoff."}, "structure": {"origin_choice": 2, "cell": {"a": 9.229}, "sites": [["Na", "16c", 0, 0, 0], ["Mo", "8b", 0.375, 0.375, 0.375], ["O", "32e", 0.2618, 0.2618, 0.2618]], "relaxed_in": "vdW-DF2", "starting_structure": "a measured one from the Crystallography Open Database", "before_relaxation": {"space_group": "Fd-3m", "origin_choice": 2, "cell": {"a": 9.109}, "sites": [["Na", "16c", 0, 0, 0], ["Mo", "8b", 0.375, 0.375, 0.375], ["O", "32e", 0.2627, 0.2627, 0.2627]]}}, "values": {"volume_Å3_per_atom": 14.04, "density_g_per_cm3": 3.48, "formation_energy_eV_per_atom": -2.418, "band_gap_eV": 4.1, "least_direct_gap_eV": 4.12, "magnetic_order": "none"}, "measured": ["Measured at 298 K: a = 9.109 Å (Fortes, Acta Crystallographica E, 2015; COD 2240655). The relaxed volume is 4.0% larger. In the measured cell, the relaxed fractional coordinates put every atom within 0.02 Å of its measured place."], "notes_on_the_results": {"notes": ["Relaxed Na₂MoO₄: space group Fd-3m, 14 atoms in the primitive cell, 14.04 Å³ per atom, 3.48 g/cm³", "Neighbours: Na has 6 O at 2.42 Å [NaO₆ octahedron, angles 85 to 95°]. Mo has 4 O at 1.81 Å [MoO₄ tetrahedron]. O has 1 Mo at 1.81 Å and 3 Na at 2.42 Å. The shortest Na–Na distance is 3.26 Å, Na–Mo 3.83 Å and Mo–Mo 4.00 Å.", "Formation energy: −2.418 eV per atom, from bcc Na (space group Im-3m), bcc Mo (space group Im-3m) and O₂ molecules.", "Magnetism: no moments survive from a start with parallel spins.", "Band gap (vdW-DF2): 4.10 eV, indirect, from Γ to a point near k = (0.5, 0, 0). The least direct gap is 4.12 eV, at Γ. Here k is in the reciprocal axes of the conventional cell."]}, "run_times": {"this_calculation": ["VASP, vdW-DF2 single point, 2 runs (14 atoms): 37 s (5×5×5 k-mesh) and 38 s (3×3×3 k-mesh, spin-polarised, light settings) on 16 vCPUs.", "The learned potential PET-OMat, finite-difference Hessian to precondition DFT's relaxation (14 atoms): 9 s on 4 vCPUs (AMD EPYC).", "VASP, vdW-DF2 relaxation (14 atoms, 3×3×3 k-mesh, 4 steps): 1.9 min on 16 vCPUs (AMD EPYC).", "VASP, vdW-DF2 single point with band energies (14 atoms, 4×4×4 k-mesh, bands at 41 k-points): 1.7 min on 16 vCPUs (AMD EPYC).", "Together these used 79 vCPU-minutes."]}}